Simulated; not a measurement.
{"formula": "Sr2MnSnSe5", "space_group": "Cmc2_1", "property": "electric field gradients and quadrupole couplings", "method": {"name": "r²SCAN+rVV10", "program": "dft", "known_error": "In our tests on 74 crystals, none a known magnet or with a U, 83 quadrupole couplings lay typically 10% from the measured ones, but small ones can be far off, and in four salts with nearly degenerate d orbitals Fe's Mössbauer splittings were mostly 1.6 to 3 times too large."}, "notes": ["The gradients are for atoms at rest. Vzz is the tensor's principal value of largest size. A coupling is the size of eQVzz/h, for the isotope's tabulated quadrupole moment Q (Stone, IAEA, INDC(NDS)-0833, 2021). A site's number counts its element's sites in the structure's order.", "Spin–orbit coupling is left out, which can move the gradients at and beside Sn. In our tests it moved some heavy elements' by next to nothing, and Bi's in Bi₂Se₃ by over half.", "The gradients are those of the magnetic state, whose order, uneven filling of the orbitals or slight distortion can give a site a gradient or an asymmetry that the structure's symmetry forbids. Where it makes a site's atoms differ, the largest is given. An NQR line leaves out the hyperfine field of that order, which would split it.", "The remaining notes are on the crystal's structure and ground state.", "r²SCAN+rVV10 can choose the wrong magnetic order, or give one to a crystal that really has none."], "caution": "Some of these results are doubtful; see the notes after them.", "values": {"sites": {"Sr1": {"Vzz_1e21_V_per_m2": 6.23, "asymmetry": 0.84, "isotope": "87Sr", "quadrupole_coupling_size_MHz": 45.9, "highest_NQR_line_MHz": 7.2}, "Sr2": {"Vzz_1e21_V_per_m2": 3.26, "asymmetry": 0.25, "isotope": "87Sr", "quadrupole_coupling_size_MHz": 24.0, "highest_NQR_line_MHz": 3.98}, "Mn": {"Vzz_1e21_V_per_m2": 5.18, "asymmetry": 0.69, "Vzz_axis": "towards a neighbouring Se", "isotope": "55Mn", "quadrupole_coupling_size_MHz": 41.3, "highest_NQR_line_MHz": 11.5}, "Sn": {"Vzz_1e21_V_per_m2": -6.28, "asymmetry": 0.26}, "Se1": {"Vzz_1e21_V_per_m2": 19.2, "asymmetry": 0.22}, "Se2": {"Vzz_1e21_V_per_m2": -22.5, "asymmetry": 0.58}, "Se3": {"Vzz_1e21_V_per_m2": -17.1, "asymmetry": 0.78}, "Se4": {"Vzz_1e21_V_per_m2": 29.5, "asymmetry": 0.19}, "Se5": {"Vzz_1e21_V_per_m2": 4.78, "asymmetry": 0.65}}}, "structure": {"cell": {"a": 4.113, "b": 17.933, "c": 12.961}, "sites": [["Sr", "4a", 0, 0.096, 0], ["Sr", "4a", 0, 0.1267, 0.3644], ["Mn", "4a", 0, 0.4375, 0.2294], ["Sn", "4a", 0, 0.2203, 0.6429], ["Se", "4a", 0, 0.0686, 0.619], ["Se", "4a", 0, 0.2701, 0.9977], ["Se", "4a", 0, 0.2987, 0.2863], ["Se", "4a", 0, 0.3658, 0.6744], ["Se", "4a", 0, 0.4977, 0.8952]], "relaxed_in": "r²SCAN+rVV10", "starting_structure": "a calculated one from the Alexandria database"}, "ground_state": {"method": "r²SCAN+rVV10", "program": "dft", "energy_above_hull_meV_per_atom": 43, "magnetic_order": "antiferromagnetic"}, "notes_on_the_results": {"notes": ["By Löwdin's projections, Mn's d orbitals hold 5.38 electrons, and dxy + dx²−y² − (dxz + dyz)/2 − dz² is +0.07, with z along the axis of Vzz. These counts move charge from anions to cations, so they compare only between sites with like neighbours, and to about 0.03 electron. A positive imbalance makes Vzz more positive, but uneven p orbitals, which aren't counted, often outweigh it.", "Where the asymmetry is near 1, Vzz's sign and axis say little.", "The remaining notes are on the crystal's structure and ground state.", "The crystal's relaxation moved far from the starting structure.", "The ground state's band edges weren't searched for again with spin–orbit coupling, so its gap with that may be too wide.", "Calculated moments can open a gap as narrow as this crystal's in one that is really a metal, as r²SCAN's do in TaSe₂, though a real gap may also be wider."]}, "run_times": {"this_property": ["r²SCAN+rVV10 single point with electric field gradients (36 atoms, 48 k-points, spin-polarised): 2.8 min on 16 vCPUs (AMD EPYC).", "r²SCAN+rVV10 single point (36 atoms, 48 k-points, spin-polarised): 3.5 min on 16 vCPUs (AMD EPYC).", "Together these used 1.7 vCPU-hours."]}}